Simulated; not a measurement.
{"formula": "C2H12F4N2O2V", "space_group": "P2_1", "property": "magnetic ground state among collinear orders", "method": {"name": "r²SCAN+U+rVV10 (U = 1 eV on V)", "program": "dft", "known_error": "On oxides and halides with a U in our tests, it told rightly whether a magnet has a net moment or is an antiferromagnet in 158 of 184, missed measured ordered moments by 0.3 μB on average, and gave an order to 10 of 11 that really have none. Its competing phases and elements may have used any of our builds. Put on one zero, their energies agreed within 0.13 meV per atom in nine of ten, but about one magnetic run in fifty ended in another state."}, "notes": ["The moments are spins alone, and a site's is that within a sphere whose radius is about 0.4 of its atom's shortest bond.", "A label such as O2 counts that element's sites, in the structure's order.", "This is the lowest state found from 11 collinear starts.", "A U can give moments to a compound with one d electron that really has none, as it does the metal SrVO₃, and VO₂, whose ions really pair."], "caution": "Some of these results are doubtful; see the notes after them.", "values": {"magnetic_order": "ferromagnetic", "kind_of_order_is_decided_in_this_method": false, "net_moment_μB_per_formula_unit": 1.0, "magnetisation_T": 0.064, "site_moments_μB": {"V": 0.74, "O2": -0.11}}, "structure": {"cell": {"a": 6.545, "b": 5.727, "c": 9.693, "beta": 95.34}, "sites": [["N", "2a", 0.2003, 0, 0.1565], ["N", "2a", 0.2488, 0.5118, 0.4193], ["H", "2a", 0.0788, 0.0809, 0.1963], ["H", "2a", 0.0956, 0.657, 0.1636], ["H", "2a", 0.099, 0.8337, 0.4019], ["H", "2a", 0.1176, 0.4147, 0.3917], ["H", "2a", 0.1667, 0.9907, 0.0498], ["H", "2a", 0.2693, 0.5205, 0.5254], ["H", "2a", 0.3297, 0.0985, 0.18], ["H", "2a", 0.2788, 0.3364, 0.7962], ["H", "2a", 0.3652, 0.6866, 0.1721], ["H", "2a", 0.3698, 0.8486, 0.4117], ["H", "2a", 0.371, 0.4191, 0.3865], ["H", "2a", 0.3504, 0.4386, 0.9435], ["V", "2a", 0.2826, 0.8375, 0.7663], ["C", "2a", 0.2259, 0.7577, 0.2092], ["C", "2a", 0.2358, 0.7552, 0.3658], ["O", "2a", 0.2661, 0.4718, 0.857], ["O", "2a", 0.2886, 0.0927, 0.6932], ["F", "2a", 0.0614, 0.6968, 0.6485], ["F", "2a", 0.0876, 0.8862, 0.8965], ["F", "2a", 0.5023, 0.359, 0.088], ["F", "2a", 0.4763, 0.6825, 0.6578]], "relaxed_in": "r²SCAN+U+rVV10 (U = 1 eV on V)", "starting_structure": "a measured one from the Crystallography Open Database"}, "ground_state": {"method": "r²SCAN+U+rVV10", "program": "dft", "energy_above_hull_meV_per_atom": 62}, "notes_on_the_results": {"notes": ["The lowest orders that were compared lie within 1 meV per magnetic atom of each other, so in this method the crystal would order only below about 10 K, if at all, unless other pairs of spins couple more strongly.", "The magnetic order is undecided, since the lowest states are too close to rank with confidence. One of them has opposed spins and no net moment, and the values are for another.", "The electrons with a U may settle in several states, and this is the lowest that a search found in this cell."]}}